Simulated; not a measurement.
{"formula": "La8IrCu2", "space_group": "C2/m", "property": "Mössbauer parameters", "of": {"nucleus": "193Ir"}, "method": {"name": "r²SCAN", "program": "dft", "known_error": "These runs use's own PAW data, which differ from the ground state's."}, "notes": ["Spin–orbit coupling is left out, which can move the gradients at and beside Ir. In our tests it moved some heavy elements' by next to nothing, and Bi's in Bi₂Se₃ by over half."], "structure": {"cell": {"a": 18.385, "b": 5.174, "c": 6.946, "beta": 98.88}, "sites": [["La", "4i", 0.0864, 0, 0.4334], ["La", "4i", 0.1625, 0, 0.9621], ["La", "4i", 0.2982, 0, 0.6585], ["La", "4i", 0.4669, 0, 0.2043], ["Ir", "2a", 0, 0, 0], ["Cu", "4i", 0.3066, 0, 0.2539]], "relaxed_in": "r²SCAN", "starting_structure": "a calculated one from the Alexandria database"}, "values": {"sites": {"Ir": {"isomer_shift_mm_per_s": 2.43, "quadrupole_splitting_mm_per_s": -1.6, "Vzz_1e21_V_per_m2": -9.85, "asymmetry": 0.56, "Vzz_axis": "towards a neighbouring La"}}}, "ground_state": {"method": "r²SCAN", "program": "dft", "energy_above_hull_meV_per_atom": null, "magnetic_order": "none"}, "notes_on_the_results": {"notes": ["The parameters are for atoms at rest. Velocities are for the γ ray of 73 keV. The splitting has the sign of eQVzz, for the ground level's tabulated quadrupole moment Q of +751 mb (Stone, IAEA, INDC(NDS)-0833, 2021).", "By Löwdin's projections in the DFT code, Ir's d orbitals hold 8.05 electrons, and dxy + dx²−y² − (dxz + dyz)/2 − dz² is +0.01, with z along the axis of Vzz. These counts move charge from anions to cations, so they compare only between sites with like neighbours, and to about 0.03 electron. A positive imbalance makes Vzz more positive, but uneven p orbitals, which aren't counted, often outweigh it.", "The isomer shift is against Ir metal, from the density at the nucleus by a straight line that is fitted to the measured shifts of 7 sites. So few sites make the known error itself unsure, and five of them are complex ions, which we calculated in salts of our own choice.", "The remaining notes are on the crystal's structure and ground state.", "We don't give the energy above the hull, which is in doubt."]}, "run_times": {"this_property": ["r²SCAN single point with electric field gradients (11 atoms, 576 k-points): 5.8 min on 4 vCPUs (Intel Xeon).", "r²SCAN single point with electric field gradients on a coarser k-mesh as a check (11 atoms, 288 k-points): 2.6 min on 4 vCPUs (Intel Xeon).", "r²SCAN single point (11 atoms, 288 k-points): 27 s on 16 vCPUs (Intel Xeon).", "Together these used 41 vCPU-minutes."]}}